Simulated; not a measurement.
{"material": "amorphous Sc₀.₇Si₀.₃O₁.₆₅ on 4H-SiC", "family": "amorphous insulators on GaN and silicon carbide", "design": {"channel": "4H-SiC", "host": "Sc", "guest": "Si", "share": 0.3, "nitrogen": 0}, "what": "one periodic stack of amorphous Sc₀.₇Si₀.₃O₁.₆₅ and 4H-SiC(0001), with two interfaces", "formula": "Sc28C120H24O78Si132", "method": "Quenched from the melt with the learned potential PET-MAD, and partly relaxed in r²SCAN with the channel's inner planes held. The barriers use this stack's line-up, HSE06 edges for the channel, and dielectric-dependent PBE0 edges for the vibrating glass. The channel is two mirrored halves, whose backs are capped with hydrogen and face each other across a gap.", "check_against_measurements": {"summary": "Barriers for holes were compared with 18 photoemission values from three groups, mostly of simple oxides on GaN. A change of insulator within one group's values was 0.63 eV off, against 1.03 eV for predicting no change, but among the metal oxides alone it was hardly better than predicting no change. Barriers for electrons failed the same check (1.6 eV off, no better than no change), and oxynitrides, the interface's own dipole and the other properties are unchecked.", "properties": {"barrier for holes": {"bar": "missed, with an error in a change of 0.63 eV, where 0.5 was allowed and predicting no change gives 1.03", "least_change_taken_as_resolved": "0.65 eV"}}, "failed": {"barrier for electrons": "an error in a change of 1.63 eV, against a bar of 0.50 and 1.60 for predicting no change"}}, "caveats": ["The hybrid's gaps of these glasses can miss those of real films by about 2 eV either way. Silica's is 9.9 eV against a measured 8.9 (Afanas'ev and Stesmans, 2000), and MgO's barriers on GaN are 2.3 eV for holes and 0.1 for electrons, against a measured 1.2 and 2.8 (Supardan and colleagues, 2019)."], "caution": "Some of these results are doubtful; see the notes after them.", "quench_ps": 13.8, "barriers_ev": {"electrons": 1.349, "holes": 2.352}, "r2scan_gap_at_one_k_point_ev": 2.655, "largest_force_left_ev_angstrom": 0.117, "structure_from_learned_potential": {"lattice_angstrom": [[9.228, 5.328, 0.0], [-9.228, 5.328, 0.0], [0.0, 0.0, 45.62]], "sites_fractional": [["Si", 0.9925, 0.5008, 0.6001], ["Si", 0.1648, 0.8384, 0.6], ["Si", 0.9955, 0.9985, 0.6025], ["Si", 0.1649, 0.3377, 0.602], ["Si", 0.3273, 0.6713, 0.6035], ["Si", 0.3351, 0.1728, 0.6019], ["Si", 0.4993, 0.5044, 0.6014], ["Si", 0.6633, 0.8356, 0.6022], ["Si", 0.4982, 0.0074, 0.6013], ["Si", 0.6667, 0.3395, 0.5973], ["Si", 0.8302, 0.6659, 0.5997], ["Si", 0.8324, 0.1669, 0.602], ["C", 0.1624, 0.6679, 0.5877], ["C", 0.3318, 0.0051, 0.5868], ["C", 0.1645, 0.169, 0.5891], ["C", 0.3311, 0.5052, 0.5884], ["C", 0.4953, 0.8359, 0.5888], ["C", 0.4978, 0.3372, 0.5863], ["C", 0.6649, 0.6695, 0.5875], ["C", 0.8314, 0.0006, 0.5873], ["C", 0.6669, 0.1698, 0.5871], ["C", 0.8329, 0.5034, 0.5848], ["C", 0.9969, 0.8347, 0.5871], ["C", 0.9986, 0.3361, 0.5879], ["Si", 0.1662, 0.6666, 0.5458], ["Si", 0.3332, 0.0013, 0.5456], ["Si", 0.1661, 0.167, 0.5465], ["Si", 0.3329, 0.5013, 0.5463], ["Si", 0.4988, 0.8334, 0.5464], ["Si", 0.499, 0.3338, 0.5453], ["Si", 0.6663, 0.6673, 0.5459], ["Si", 0.833, 0.9999, 0.5461], ["Si", 0.6667, 0.1664, 0.5456], ["Si", 0.8338, 0.5009, 0.5444], ["Si", 0.9992, 0.8338, 0.5456], ["Si", 0.9999, 0.3336, 0.5459], ["C", 0.1667, 0.5, 0.5318], ["C", 0.3333, 0.8333, 0.5318], ["C", 0.1667, 1.0, 0.5318], ["C", 0.3333, 0.3333, 0.5318], ["C", 0.5, 0.6667, 0.5318], ["C", 0.5, 0.1667, 0.5318], ["C", 0.6667, 0.5, 0.5318], ["C", 0.8333, 0.8333, 0.5318], ["C", 0.6667, 1.0, 0.5318], ["C", 0.8333, 0.3333, 0.5318], ["C", 0.0, 0.6667, 0.5318], ["C", 0.0, 0.1667, 0.5318], ["Si", 0.1667, 0.5, 0.4903], ["Si", 0.3333, 0.8333, 0.4903], ["Si", 0.1667, 1.0, 0.4903], ["Si", 0.3333, 0.3333, 0.4903], ["Si", 0.5, 0.6667, 0.4903], ["Si", 0.5, 0.1667, 0.4903], ["Si", 0.6667, 0.5, 0.4903], ["Si", 0.8333, 0.8333, 0.4903], ["Si", 0.6667, 1.0, 0.4903], ["Si", 0.8333, 0.3333, 0.4903], ["Si", 0.0, 0.6667, 0.4903], ["Si", 0.0, 0.1667, 0.4903], ["C", 0.1667, 0.6667, 0.4765], ["C", 0.3333, 0.0, 0.4765], ["C", 0.1667, 0.1667, 0.4765], ["C", 0.3333, 0.5, 0.4765], ["C", 0.5, 0.8333, 0.4765], ["C", 0.5, 0.3333, 0.4765], ["C", 0.6667, 0.6667, 0.4765], ["C", 0.8333, 0.0, 0.4765], ["C", 0.6667, 0.1667, 0.4765], ["C", 0.8333, 0.5, 0.4765], ["C", 0.0, 0.8333, 0.4765], ["C", 0.0, 0.3333, 0.4765], ["Si", 0.1667, 0.6667, 0.4351], ["Si", 0.3333, 0.0, 0.4351], ["Si", 0.1667, 0.1667, 0.4351], ["Si", 0.3333, 0.5, 0.4351], ["Si", 0.5, 0.8333, 0.4351], ["Si", 0.5, 0.3333, 0.4351], ["Si", 0.6667, 0.6667, 0.4351], ["Si", 0.8333, 0.0, 0.4351], ["Si", 0.6667, 0.1667, 0.4351], ["Si", 0.8333, 0.5, 0.4351], ["Si", 0.0, 0.8333, 0.4351], ["Si", 0.0, 0.3333, 0.4351], ["C", 1.0, 0.5, 0.4214], ["C", 0.1667, 0.8333, 0.4214], ["C", 0.0, 0.0, 0.4214], ["C", 0.1667, 0.3333, 0.4214], ["C", 0.3333, 0.6667, 0.4214], ["C", 0.3333, 0.1667, 0.4214], ["C", 0.5, 0.5, 0.4214], ["C", 0.6667, 0.8333, 0.4214], ["C", 0.5, 1.0, 0.4214], ["C", 0.6667, 0.3333, 0.4214], ["C", 0.8333, 0.6667, 0.4214], ["C", 0.8333, 0.1667, 0.4214], ["Si", 1.0, 0.5, 0.3799], ["Si", 0.1667, 0.8333, 0.3799], ["Si", 0.0, 0.0, 0.3799], ["Si", 0.1667, 0.3333, 0.3799], ["Si", 0.3333, 0.6667, 0.3799], ["Si", 0.3333, 0.1667, 0.3799], ["Si", 0.5, 0.5, 0.3799], ["Si", 0.6667, 0.8333, 0.3799], ["Si", 0.5, 1.0, 0.3799], ["Si", 0.6667, 0.3333, 0.3799], ["Si", 0.8333, 0.6667, 0.3799], ["Si", 0.8333, 0.1667, 0.3799], ["C", 0.1667, 0.6667, 0.3661], ["C", 0.3333, 0.0, 0.3661], ["C", 0.1667, 0.1667, 0.3661], ["C", 0.3333, 0.5, 0.3661], ["C", 0.5, 0.8333, 0.3661], ["C", 0.5, 0.3333, 0.3661], ["C", 0.6667, 0.6667, 0.3661], ["C", 0.8333, 0.0, 0.3661], ["C", 0.6667, 0.1667, 0.3661], ["C", 0.8333, 0.5, 0.3661], ["C", 0.0, 0.8333, 0.3661], ["C", 0.0, 0.3333, 0.3661], ["H", 0.1667, 0.6667, 0.3427], ["H", 0.3333, 0.0, 0.3427], ["H", 0.1667, 0.1667, 0.3427], ["H", 0.3333, 0.5, 0.3427], ["H", 0.5, 0.8333, 0.3427], ["H", 0.5, 0.3333, 0.3427], ["H", 0.6667, 0.6667, 0.3427], ["H", 0.8333, 0.0, 0.3427], ["H", 0.6667, 0.1667, 0.3427], ["H", 0.8333, 0.5, 0.3427], ["H", 0.0, 0.8333, 0.3427], ["H", 0.0, 0.3333, 0.3427], ["Si", 0.0072, 0.5034, 0.0001], ["Si", 0.164, 0.8301, 0.0006], ["Si", 0.9987, 0.9992, 0.0025], ["Si", 0.1677, 0.3314, 0.0014], ["Si", 0.3383, 0.668, 0.0007], ["Si", 0.3311, 0.1657, 0.0001], ["Si", 0.4971, 0.4975, 0.9994], ["Si", 0.6683, 0.8347, 0.9975], ["Si", 0.5028, 0.9997, 0.9983], ["Si", 0.667, 0.3309, 0.9999], ["Si", 0.8297, 0.6633, 0.9997], ["Si", 0.8346, 0.1648, 0.9985], ["C", 0.1705, 0.6684, 0.0146], ["C", 0.333, 0.9993, 0.0122], ["C", 0.1671, 0.1655, 0.0152], ["C", 0.3325, 0.4986, 0.0143], ["C", 0.5033, 0.835, 0.0135], ["C", 0.4992, 0.3313, 0.0134], ["C", 0.6646, 0.6656, 0.0128], ["C", 0.8327, 0.9991, 0.0139], ["C", 0.6682, 0.1655, 0.0134], ["C", 0.8356, 0.4992, 0.013], ["C", 0.9975, 0.8308, 0.0139], ["C", 0.001, 0.3332, 0.013], ["Si", 0.1675, 0.6671, 0.0555], ["Si", 0.3337, 0.0, 0.0547], ["Si", 0.1671, 0.1667, 0.056], ["Si", 0.3333, 0.4999, 0.0554], ["Si", 0.5011, 0.834, 0.0548], ["Si", 0.4997, 0.3328, 0.055], ["Si", 0.6661, 0.6668, 0.0546], ["Si", 0.8323, 0.9996, 0.0551], ["Si", 0.667, 0.1661, 0.0547], ["Si", 0.8337, 0.4998, 0.0549], ["Si", 0.9991, 0.8325, 0.0554], ["Si", 0.9998, 0.3333, 0.0549], ["C", 0.1667, 0.5, 0.0689], ["C", 0.3333, 0.8333, 0.0689], ["C", 0.1667, 1.0, 0.0689], ["C", 0.3333, 0.3333, 0.0689], ["C", 0.5, 0.6667, 0.0689], ["C", 0.5, 0.1667, 0.0689], ["C", 0.6667, 0.5, 0.0689], ["C", 0.8333, 0.8333, 0.0689], ["C", 0.6667, 1.0, 0.0689], ["C", 0.8333, 0.3333, 0.0689], ["C", 0.0, 0.6667, 0.0689], ["C", 0.0, 0.1667, 0.0689], ["Si", 0.1667, 0.5, 0.1104], ["Si", 0.3333, 0.8333, 0.1104], ["Si", 0.1667, 1.0, 0.1104], ["Si", 0.3333, 0.3333, 0.1104], ["Si", 0.5, 0.6667, 0.1104], ["Si", 0.5, 0.1667, 0.1104], ["Si", 0.6667, 0.5, 0.1104], ["Si", 0.8333, 0.8333, 0.1104], ["Si", 0.6667, 1.0, 0.1104], ["Si", 0.8333, 0.3333, 0.1104], ["Si", 0.0, 0.6667, 0.1104], ["Si", 0.0, 0.1667, 0.1104], ["C", 0.1667, 0.6667, 0.1242], ["C", 0.3333, 0.0, 0.1242], ["C", 0.1667, 0.1667, 0.1242], ["C", 0.3333, 0.5, 0.1242], ["C", 0.5, 0.8333, 0.1242], ["C", 0.5, 0.3333, 0.1242], ["C", 0.6667, 0.6667, 0.1242], ["C", 0.8333, 0.0, 0.1242], ["C", 0.6667, 0.1667, 0.1242], ["C", 0.8333, 0.5, 0.1242], ["C", 0.0, 0.8333, 0.1242], ["C", 0.0, 0.3333, 0.1242], ["Si", 0.1667, 0.6667, 0.1656], ["Si", 0.3333, 0.0, 0.1656], ["Si", 0.1667, 0.1667, 0.1656], ["Si", 0.3333, 0.5, 0.1656], ["Si", 0.5, 0.8333, 0.1656], ["Si", 0.5, 0.3333, 0.1656], ["Si", 0.6667, 0.6667, 0.1656], ["Si", 0.8333, 0.0, 0.1656], ["Si", 0.6667, 0.1667, 0.1656], ["Si", 0.8333, 0.5, 0.1656], ["Si", 0.0, 0.8333, 0.1656], ["Si", 0.0, 0.3333, 0.1656], ["C", 1.0, 0.5, 0.1793], ["C", 0.1667, 0.8333, 0.1793], ["C", 0.0, 0.0, 0.1793], ["C", 0.1667, 0.3333, 0.1793], ["C", 0.3333, 0.6667, 0.1793], ["C", 0.3333, 0.1667, 0.1793], ["C", 0.5, 0.5, 0.1793], ["C", 0.6667, 0.8333, 0.1793], ["C", 0.5, 1.0, 0.1793], ["C", 0.6667, 0.3333, 0.1793], ["C", 0.8333, 0.6667, 0.1793], ["C", 0.8333, 0.1667, 0.1793], ["Si", 1.0, 0.5, 0.2208], ["Si", 0.1667, 0.8333, 0.2208], ["Si", 0.0, 0.0, 0.2208], ["Si", 0.1667, 0.3333, 0.2208], ["Si", 0.3333, 0.6667, 0.2208], ["Si", 0.3333, 0.1667, 0.2208], ["Si", 0.5, 0.5, 0.2208], ["Si", 0.6667, 0.8333, 0.2208], ["Si", 0.5, 1.0, 0.2208], ["Si", 0.6667, 0.3333, 0.2208], ["Si", 0.8333, 0.6667, 0.2208], ["Si", 0.8333, 0.1667, 0.2208], ["C", 0.1667, 0.6667, 0.2346], ["C", 0.3333, 0.0, 0.2346], ["C", 0.1667, 0.1667, 0.2346], ["C", 0.3333, 0.5, 0.2346], ["C", 0.5, 0.8333, 0.2346], ["C", 0.5, 0.3333, 0.2346], ["C", 0.6667, 0.6667, 0.2346], ["C", 0.8333, 0.0, 0.2346], ["C", 0.6667, 0.1667, 0.2346], ["C", 0.8333, 0.5, 0.2346], ["C", 0.0, 0.8333, 0.2346], ["C", 0.0, 0.3333, 0.2346], ["H", 0.1667, 0.6667, 0.258], ["H", 0.3333, 0.0, 0.258], ["H", 0.1667, 0.1667, 0.258], ["H", 0.3333, 0.5, 0.258], ["H", 0.5, 0.8333, 0.258], ["H", 0.5, 0.3333, 0.258], ["H", 0.6667, 0.6667, 0.258], ["H", 0.8333, 0.0, 0.258], ["H", 0.6667, 0.1667, 0.258], ["H", 0.8333, 0.5, 0.258], ["H", 0.0, 0.8333, 0.258], ["H", 0.0, 0.3333, 0.258], ["O", 0.9853, 0.9811, 0.6386], ["O", 0.3546, 0.1948, 0.638], ["O", 0.3221, 0.173, 0.8098], ["Sc", 0.6328, 0.6366, 0.756], ["O", 0.673, 0.7167, 0.7964], ["Sc", 0.4846, 0.8335, 0.9332], ["O", 0.7329, 0.3709, 0.6815], ["O", 0.4854, 0.667, 0.9121], ["Sc", 0.9804, 0.3154, 0.8157], ["O", 0.8733, 0.7778, 0.7496], ["O", 0.1503, 0.4218, 0.909], ["O", 0.6781, 0.5265, 0.9142], ["Sc", 0.5129, 0.3447, 0.9351], ["O", 0.8382, 0.1623, 0.9629], ["Sc", 0.7325, 0.356, 0.772], ["O", 0.9627, 0.6209, 0.9206], ["Sc", 0.6778, 0.308, 0.8763], ["O", 0.0735, 0.9699, 0.7973], ["Sc", 0.1072, 0.1417, 0.7624], ["O", 0.2436, 0.6011, 0.7462], ["Sc", 0.8708, 0.4871, 0.7153], ["O", 0.6714, 0.4658, 0.7443], ["O", 0.6744, 0.9997, 0.9167], ["O", 0.0105, 0.4259, 0.6979], ["O", 0.8555, 0.9851, 0.8827], ["O", 0.3479, 0.6664, 0.9651], ["O", 0.1934, 0.6585, 0.8659], ["Sc", 0.3296, 0.8698, 0.6648], ["O", 0.6496, 0.4797, 0.8549], ["O", 0.4955, 0.5016, 0.6371], ["O", 0.0371, 0.5269, 0.9644], ["O", 0.9137, 0.6185, 0.6816], ["O", 0.8263, 0.6579, 0.964], ["O", 0.0643, 0.3594, 0.8539], ["Si", 0.2753, 0.4789, 0.7307], ["Sc", 0.4563, 0.2977, 0.7341], ["Sc", 0.3274, 0.5058, 0.9348], ["O", 0.1818, 0.8464, 0.6908], ["O", 0.6766, 0.846, 0.962], ["O", 0.8336, 0.6436, 0.6356], ["Sc", 0.0191, 0.8288, 0.6682], ["O", 0.2875, 0.4831, 0.6945], ["Si", 0.6347, 0.0811, 0.8192], ["O", 0.9667, 0.5447, 0.7574], ["O", 0.0906, 0.2129, 0.804], ["O", 0.4422, 0.296, 0.6917], ["Sc", 0.1898, 0.2953, 0.8819], ["Sc", 0.141, 0.4944, 0.6637], ["O", 0.3067, 0.1671, 0.9628], ["Sc", 0.5304, 0.5553, 0.8801], ["Si", 0.8215, 0.4965, 0.6544], ["Sc", 0.2675, 0.5702, 0.8366], ["O", 0.7685, 0.0757, 0.6977], ["O", 0.4194, 0.4808, 0.7441], ["Sc", 0.0143, 0.4637, 0.8865], ["Sc", 0.6912, 0.1837, 0.9358], ["O", 0.1688, 0.7776, 0.7798], ["O", 0.7666, 0.2228, 0.802], ["Sc", 0.3513, 0.3638, 0.6626], ["Si", 0.8267, 0.6507, 0.9285], ["O", 0.3474, 0.4613, 0.8567], ["Sc", 0.5355, 0.2084, 0.6644], ["Si", 0.1573, 0.115, 0.8195], ["O", 0.8393, 0.1606, 0.6373], ["Si", 0.2609, 0.8014, 0.8872], ["Si", 0.1543, 0.1592, 0.9505], ["Sc", 0.6159, 0.0755, 0.7239], ["O", 0.4909, 0.025, 0.6369], ["O", 0.8779, 0.8088, 0.9153], ["O", 0.5081, 0.0009, 0.9627], ["O", 0.1436, 0.8115, 0.9647], ["O", 0.234, 0.7222, 0.9214], ["O", 0.376, 0.3725, 0.9089], ["O", 0.168, 0.8467, 0.6357], ["O", 0.4261, 0.7057, 0.8114], ["O", 0.137, 0.3208, 0.7401], ["Sc", 0.6579, 0.946, 0.8733], ["O", 0.6635, 0.8047, 0.7314], ["O", 0.1723, 0.312, 0.9649], ["O", 0.5327, 0.1745, 0.7559], ["O", 0.1713, 0.3519, 0.6391], ["O", 0.6074, 0.7422, 0.8543], ["O", 0.5477, 0.2145, 0.9102], ["O", 0.6581, 0.3239, 0.9642], ["O", 0.0137, 0.0192, 0.9663], ["O", 0.9092, 0.7364, 0.8414], ["O", 0.4353, 0.883, 0.8883], ["O", 0.4833, 0.0439, 0.6934], ["Si", 0.8386, 0.8829, 0.7276], ["O", 0.2691, 0.1281, 0.7485], ["Sc", 0.9926, 0.8978, 0.8746], ["Sc", 0.8149, 0.9912, 0.6608], ["O", 0.4786, 0.0199, 0.8059], ["O", 0.7956, 0.2735, 0.7375], ["O", 0.1198, 0.5131, 0.7993], ["O", 0.123, 0.099, 0.8539], ["O", 0.9679, 0.4921, 0.6375], ["Sc", 0.9573, 0.7519, 0.788], ["Sc", 0.3339, 0.0338, 0.7818], ["Sc", 0.9374, 0.2352, 0.7178], ["O", 0.8263, 0.3148, 0.9038], ["O", 0.6624, 0.8392, 0.6377], ["O", 0.6786, 0.9525, 0.8213], ["O", 0.92, 0.0469, 0.7418], ["O", 0.8758, 0.4663, 0.8533], ["O", 0.8039, 0.5351, 0.8027], ["Sc", 0.8488, 0.982, 0.9284], ["O", 0.1683, 0.8814, 0.885], ["O", 0.8956, 0.8948, 0.6941], ["Si", 0.0978, 0.672, 0.9438], ["O", 0.6546, 0.1296, 0.8537], ["Si", 0.1331, 0.6136, 0.77], ["Si", 0.8076, 0.5598, 0.8385], ["Si", 0.5939, 0.77, 0.8192], ["O", 0.6818, 0.3636, 0.6329], ["O", 0.0975, 0.1307, 0.9176], ["O", 0.4792, 0.4812, 0.9642], ["O", 0.3022, 0.6746, 0.6404]]}, "structure_after_r2scan": {"lattice_angstrom": [[9.228, 5.328, 0.0], [-9.228, 5.328, 0.0], [0.0, 0.0, 45.62]], "sites_fractional": [["Si", 0.9925, 0.4986, 0.5995], ["Si", 0.1644, 0.8364, 0.5997], ["Si", 0.9952, 0.9968, 0.6023], ["Si", 0.1649, 0.3359, 0.6018], ["Si", 0.327, 0.6695, 0.6032], ["Si", 0.3349, 0.1714, 0.6017], ["Si", 0.4994, 0.5027, 0.6012], ["Si", 0.6627, 0.8338, 0.6018], ["Si", 0.498, 0.0062, 0.6008], ["Si", 0.6668, 0.3377, 0.5971], ["Si", 0.8301, 0.6642, 0.5997], ["Si", 0.8322, 0.1649, 0.6019], ["C", 0.1621, 0.6664, 0.5875], ["C", 0.3313, 0.0036, 0.5867], ["C", 0.1642, 0.1675, 0.589], ["C", 0.3313, 0.5037, 0.5884], ["C", 0.4951, 0.8348, 0.5887], ["C", 0.4982, 0.3359, 0.5862], ["C", 0.665, 0.6682, 0.5875], ["C", 0.8311, 0.999, 0.5872], ["C", 0.667, 0.1685, 0.5869], ["C", 0.8326, 0.5021, 0.5847], ["C", 0.9965, 0.833, 0.587], ["C", 0.9985, 0.3341, 0.5877], ["Si", 0.1661, 0.6663, 0.5458], ["Si", 0.3331, 0.0011, 0.5456], ["Si", 0.166, 0.1666, 0.5464], ["Si", 0.3329, 0.5011, 0.5463], ["Si", 0.4987, 0.8331, 0.5464], ["Si", 0.4991, 0.3335, 0.5453], ["Si", 0.6664, 0.667, 0.5458], ["Si", 0.833, 0.9996, 0.546], ["Si", 0.6668, 0.1662, 0.5456], ["Si", 0.8337, 0.5007, 0.5444], ["Si", 0.999, 0.8334, 0.5456], ["Si", 0.9999, 0.3331, 0.5459], ["C", 0.1667, 0.5, 0.5318], ["C", 0.3333, 0.8333, 0.5318], ["C", 0.1667, 1.0, 0.5318], ["C", 0.3333, 0.3333, 0.5318], ["C", 0.5, 0.6667, 0.5318], ["C", 0.5, 0.1667, 0.5318], ["C", 0.6667, 0.5, 0.5318], ["C", 0.8333, 0.8333, 0.5318], ["C", 0.6667, 1.0, 0.5318], ["C", 0.8333, 0.3333, 0.5318], ["C", 0.0, 0.6667, 0.5318], ["C", 0.0, 0.1667, 0.5318], ["Si", 0.1667, 0.5, 0.4903], ["Si", 0.3333, 0.8333, 0.4903], ["Si", 0.1667, 1.0, 0.4903], ["Si", 0.3333, 0.3333, 0.4903], ["Si", 0.5, 0.6667, 0.4903], ["Si", 0.5, 0.1667, 0.4903], ["Si", 0.6667, 0.5, 0.4903], ["Si", 0.8333, 0.8333, 0.4903], ["Si", 0.6667, 1.0, 0.4903], ["Si", 0.8333, 0.3333, 0.4903], ["Si", 0.0, 0.6667, 0.4903], ["Si", 0.0, 0.1667, 0.4903], ["C", 0.1667, 0.6667, 0.4765], ["C", 0.3333, 0.0, 0.4765], ["C", 0.1667, 0.1667, 0.4765], ["C", 0.3333, 0.5, 0.4765], ["C", 0.5, 0.8333, 0.4765], ["C", 0.5, 0.3333, 0.4765], ["C", 0.6667, 0.6667, 0.4765], ["C", 0.8333, 0.0, 0.4765], ["C", 0.6667, 0.1667, 0.4765], ["C", 0.8333, 0.5, 0.4765], ["C", 0.0, 0.8333, 0.4765], ["C", 0.0, 0.3333, 0.4765], ["Si", 0.1667, 0.6667, 0.4351], ["Si", 0.3333, 0.0, 0.4351], ["Si", 0.1667, 0.1667, 0.4351], ["Si", 0.3333, 0.5, 0.4351], ["Si", 0.5, 0.8333, 0.4351], ["Si", 0.5, 0.3333, 0.4351], ["Si", 0.6667, 0.6667, 0.4351], ["Si", 0.8333, 0.0, 0.4351], ["Si", 0.6667, 0.1667, 0.4351], ["Si", 0.8333, 0.5, 0.4351], ["Si", 0.0, 0.8333, 0.4351], ["Si", 0.0, 0.3333, 0.4351], ["C", 1.0, 0.5, 0.4214], ["C", 0.1667, 0.8333, 0.4214], ["C", 0.0, 0.0, 0.4214], ["C", 0.1667, 0.3333, 0.4214], ["C", 0.3333, 0.6667, 0.4214], ["C", 0.3333, 0.1667, 0.4214], ["C", 0.5, 0.5, 0.4214], ["C", 0.6667, 0.8333, 0.4214], ["C", 0.5, 1.0, 0.4214], ["C", 0.6667, 0.3333, 0.4214], ["C", 0.8333, 0.6667, 0.4214], ["C", 0.8333, 0.1667, 0.4214], ["Si", 1.0, 0.5, 0.3799], ["Si", 0.1667, 0.8333, 0.3799], ["Si", 0.0, 0.0, 0.3799], ["Si", 0.1667, 0.3333, 0.3799], ["Si", 0.3333, 0.6667, 0.3799], ["Si", 0.3333, 0.1667, 0.3799], ["Si", 0.5, 0.5, 0.3799], ["Si", 0.6667, 0.8333, 0.3799], ["Si", 0.5, 1.0, 0.3799], ["Si", 0.6667, 0.3333, 0.3799], ["Si", 0.8333, 0.6667, 0.3799], ["Si", 0.8333, 0.1667, 0.3799], ["C", 0.1667, 0.6667, 0.3661], ["C", 0.3333, 0.0, 0.3661], ["C", 0.1667, 0.1667, 0.3661], ["C", 0.3333, 0.5, 0.3661], ["C", 0.5, 0.8333, 0.3661], ["C", 0.5, 0.3333, 0.3661], ["C", 0.6667, 0.6667, 0.3661], ["C", 0.8333, 0.0, 0.3661], ["C", 0.6667, 0.1667, 0.3661], ["C", 0.8333, 0.5, 0.3661], ["C", 0.0, 0.8333, 0.3661], ["C", 0.0, 0.3333, 0.3661], ["H", 0.1667, 0.6667, 0.3427], ["H", 0.3333, 0.0, 0.3427], ["H", 0.1667, 0.1667, 0.3427], ["H", 0.3333, 0.5, 0.3427], ["H", 0.5, 0.8333, 0.3427], ["H", 0.5, 0.3333, 0.3427], ["H", 0.6667, 0.6667, 0.3427], ["H", 0.8333, 0.0, 0.3427], ["H", 0.6667, 0.1667, 0.3427], ["H", 0.8333, 0.5, 0.3427], ["H", 0.0, 0.8333, 0.3427], ["H", 0.0, 0.3333, 0.3427], ["Si", 0.0086, 0.5025, 0.0001], ["Si", 0.1656, 0.8289, 0.0003], ["Si", 0.0002, 0.9981, 0.0025], ["Si", 0.1689, 0.3304, 0.0013], ["Si", 0.3397, 0.667, 0.0005], ["Si", 0.3327, 0.1644, 0.0004], ["Si", 0.4994, 0.4965, 0.9995], ["Si", 0.6702, 0.8336, 0.9976], ["Si", 0.5043, 0.9987, 0.9982], ["Si", 0.6692, 0.3299, 0.9999], ["Si", 0.8318, 0.6627, 0.9999], ["Si", 0.8368, 0.1641, 0.9986], ["C", 0.172, 0.6675, 0.0144], ["C", 0.3344, 0.998, 0.012], ["C", 0.1683, 0.1646, 0.0151], ["C", 0.3341, 0.4977, 0.014], ["C", 0.5045, 0.834, 0.0133], ["C", 0.501, 0.3303, 0.0133], ["C", 0.6665, 0.6648, 0.0127], ["C", 0.8344, 0.9983, 0.0138], ["C", 0.6697, 0.1645, 0.0132], ["C", 0.8372, 0.4985, 0.0129], ["C", 0.9995, 0.8302, 0.0136], ["C", 0.0026, 0.3327, 0.0129], ["Si", 0.1678, 0.6669, 0.0554], ["Si", 0.3338, 0.9996, 0.0546], ["Si", 0.1672, 0.1666, 0.0559], ["Si", 0.3334, 0.4997, 0.0553], ["Si", 0.5013, 0.8338, 0.0547], ["Si", 0.5, 0.3326, 0.055], ["Si", 0.6662, 0.6666, 0.0546], ["Si", 0.8325, 0.9994, 0.055], ["Si", 0.6672, 0.1658, 0.0547], ["Si", 0.834, 0.4995, 0.0548], ["Si", 0.9994, 0.8324, 0.0553], ["Si", 0.0001, 0.3332, 0.0549], ["C", 0.1667, 0.5, 0.0689], ["C", 0.3333, 0.8333, 0.0689], ["C", 0.1667, 1.0, 0.0689], ["C", 0.3333, 0.3333, 0.0689], ["C", 0.5, 0.6667, 0.0689], ["C", 0.5, 0.1667, 0.0689], ["C", 0.6667, 0.5, 0.0689], ["C", 0.8333, 0.8333, 0.0689], ["C", 0.6667, 1.0, 0.0689], ["C", 0.8333, 0.3333, 0.0689], ["C", 0.0, 0.6667, 0.0689], ["C", 0.0, 0.1667, 0.0689], ["Si", 0.1667, 0.5, 0.1104], ["Si", 0.3333, 0.8333, 0.1104], ["Si", 0.1667, 1.0, 0.1104], ["Si", 0.3333, 0.3333, 0.1104], ["Si", 0.5, 0.6667, 0.1104], ["Si", 0.5, 0.1667, 0.1104], ["Si", 0.6667, 0.5, 0.1104], ["Si", 0.8333, 0.8333, 0.1104], ["Si", 0.6667, 1.0, 0.1104], ["Si", 0.8333, 0.3333, 0.1104], ["Si", 0.0, 0.6667, 0.1104], ["Si", 0.0, 0.1667, 0.1104], ["C", 0.1667, 0.6667, 0.1242], ["C", 0.3333, 0.0, 0.1242], ["C", 0.1667, 0.1667, 0.1242], ["C", 0.3333, 0.5, 0.1242], ["C", 0.5, 0.8333, 0.1242], ["C", 0.5, 0.3333, 0.1242], ["C", 0.6667, 0.6667, 0.1242], ["C", 0.8333, 0.0, 0.1242], ["C", 0.6667, 0.1667, 0.1242], ["C", 0.8333, 0.5, 0.1242], ["C", 0.0, 0.8333, 0.1242], ["C", 0.0, 0.3333, 0.1242], ["Si", 0.1667, 0.6667, 0.1656], ["Si", 0.3333, 0.0, 0.1656], ["Si", 0.1667, 0.1667, 0.1656], ["Si", 0.3333, 0.5, 0.1656], ["Si", 0.5, 0.8333, 0.1656], ["Si", 0.5, 0.3333, 0.1656], ["Si", 0.6667, 0.6667, 0.1656], ["Si", 0.8333, 0.0, 0.1656], ["Si", 0.6667, 0.1667, 0.1656], ["Si", 0.8333, 0.5, 0.1656], ["Si", 0.0, 0.8333, 0.1656], ["Si", 0.0, 0.3333, 0.1656], ["C", 1.0, 0.5, 0.1793], ["C", 0.1667, 0.8333, 0.1793], ["C", 0.0, 0.0, 0.1793], ["C", 0.1667, 0.3333, 0.1793], ["C", 0.3333, 0.6667, 0.1793], ["C", 0.3333, 0.1667, 0.1793], ["C", 0.5, 0.5, 0.1793], ["C", 0.6667, 0.8333, 0.1793], ["C", 0.5, 1.0, 0.1793], ["C", 0.6667, 0.3333, 0.1793], ["C", 0.8333, 0.6667, 0.1793], ["C", 0.8333, 0.1667, 0.1793], ["Si", 1.0, 0.5, 0.2208], ["Si", 0.1667, 0.8333, 0.2208], ["Si", 0.0, 0.0, 0.2208], ["Si", 0.1667, 0.3333, 0.2208], ["Si", 0.3333, 0.6667, 0.2208], ["Si", 0.3333, 0.1667, 0.2208], ["Si", 0.5, 0.5, 0.2208], ["Si", 0.6667, 0.8333, 0.2208], ["Si", 0.5, 1.0, 0.2208], ["Si", 0.6667, 0.3333, 0.2208], ["Si", 0.8333, 0.6667, 0.2208], ["Si", 0.8333, 0.1667, 0.2208], ["C", 0.1667, 0.6667, 0.2346], ["C", 0.3333, 0.0, 0.2346], ["C", 0.1667, 0.1667, 0.2346], ["C", 0.3333, 0.5, 0.2346], ["C", 0.5, 0.8333, 0.2346], ["C", 0.5, 0.3333, 0.2346], ["C", 0.6667, 0.6667, 0.2346], ["C", 0.8333, 0.0, 0.2346], ["C", 0.6667, 0.1667, 0.2346], ["C", 0.8333, 0.5, 0.2346], ["C", 0.0, 0.8333, 0.2346], ["C", 0.0, 0.3333, 0.2346], ["H", 0.1667, 0.6667, 0.258], ["H", 0.3333, 0.0, 0.258], ["H", 0.1667, 0.1667, 0.258], ["H", 0.3333, 0.5, 0.258], ["H", 0.5, 0.8333, 0.258], ["H", 0.5, 0.3333, 0.258], ["H", 0.6667, 0.6667, 0.258], ["H", 0.8333, 0.0, 0.258], ["H", 0.6667, 0.1667, 0.258], ["H", 0.8333, 0.5, 0.258], ["H", 0.0, 0.8333, 0.258], ["H", 0.0, 0.3333, 0.258], ["O", 0.9838, 0.9782, 0.6383], ["O", 0.3541, 0.1935, 0.6378], ["O", 0.3182, 0.164, 0.8101], ["Sc", 0.6308, 0.6272, 0.7565], ["O", 0.7076, 0.7219, 0.7971], ["Sc", 0.4919, 0.8325, 0.9338], ["O", 0.731, 0.3746, 0.6814], ["O", 0.4924, 0.6653, 0.9119], ["Sc", 0.9778, 0.3235, 0.8184], ["O", 0.8722, 0.7661, 0.7486], ["O", 0.1595, 0.4187, 0.9092], ["O", 0.6819, 0.5243, 0.915], ["Sc", 0.5176, 0.3402, 0.9357], ["O", 0.8427, 0.1609, 0.963], ["Sc", 0.7324, 0.3468, 0.7711], ["O", 0.9662, 0.6194, 0.9206], ["Sc", 0.6836, 0.2964, 0.8758], ["O", 0.0628, 0.9683, 0.7987], ["Sc", 0.1039, 0.1401, 0.7636], ["O", 0.2423, 0.5976, 0.7464], ["Sc", 0.8724, 0.4816, 0.7146], ["O", 0.6669, 0.4577, 0.7447], ["O", 0.6802, 0.9982, 0.9165], ["O", 0.0038, 0.4112, 0.6967], ["O", 0.8607, 0.9814, 0.883], ["O", 0.3512, 0.6655, 0.9648], ["O", 0.2062, 0.6539, 0.8647], ["Sc", 0.33, 0.8698, 0.6638], ["O", 0.6646, 0.4704, 0.8561], ["O", 0.4961, 0.4995, 0.6369], ["O", 0.0399, 0.5245, 0.9642], ["O", 0.9285, 0.6153, 0.6808], ["O", 0.8301, 0.6577, 0.9642], ["O", 0.0799, 0.3579, 0.8546], ["Si", 0.2724, 0.4741, 0.7309], ["Sc", 0.4526, 0.2896, 0.734], ["Sc", 0.3351, 0.5044, 0.9353], ["O", 0.1867, 0.8569, 0.6901], ["O", 0.6789, 0.8441, 0.9619], ["O", 0.8337, 0.6413, 0.6359], ["Sc", 0.02, 0.8273, 0.6677], ["O", 0.285, 0.4803, 0.6947], ["Si", 0.6386, 0.0695, 0.8179], ["O", 0.9621, 0.5119, 0.757], ["O", 0.0924, 0.2165, 0.8054], ["O", 0.44, 0.2919, 0.6916], ["Sc", 0.1995, 0.2914, 0.8823], ["Sc", 0.1392, 0.4896, 0.6634], ["O", 0.3095, 0.1648, 0.9628], ["Sc", 0.5405, 0.5509, 0.8813], ["Si", 0.8249, 0.4951, 0.654], ["Sc", 0.2821, 0.5624, 0.8356], ["O", 0.7645, 0.0641, 0.698], ["O", 0.4167, 0.4747, 0.7441], ["Sc", 0.0268, 0.4607, 0.8866], ["Sc", 0.6988, 0.1828, 0.936], ["O", 0.1515, 0.764, 0.7791], ["O", 0.768, 0.2106, 0.8004], ["Sc", 0.3521, 0.363, 0.6624], ["Si", 0.8309, 0.6486, 0.9289], ["O", 0.3601, 0.4552, 0.8569], ["Sc", 0.5353, 0.2081, 0.664], ["Si", 0.155, 0.1143, 0.8201], ["O", 0.8381, 0.1561, 0.6372], ["Si", 0.2673, 0.7948, 0.8865], ["Si", 0.1578, 0.1573, 0.9507], ["Sc", 0.6104, 0.0638, 0.7238], ["O", 0.4907, 0.0242, 0.6364], ["O", 0.8809, 0.8051, 0.915], ["O", 0.5123, 0.9999, 0.9624], ["O", 0.1488, 0.8096, 0.9642], ["O", 0.2342, 0.7133, 0.9205], ["O", 0.3839, 0.3706, 0.9093], ["O", 0.1675, 0.8433, 0.6353], ["O", 0.4467, 0.6815, 0.8089], ["O", 0.1337, 0.3152, 0.7398], ["Sc", 0.6625, 0.9394, 0.8733], ["O", 0.662, 0.795, 0.7321], ["O", 0.1748, 0.3099, 0.9646], ["O", 0.5273, 0.1651, 0.7561], ["O", 0.1718, 0.3497, 0.6388], ["O", 0.6205, 0.7362, 0.8544], ["O", 0.5556, 0.2129, 0.9099], ["O", 0.6628, 0.3216, 0.9642], ["O", 0.0162, 0.0176, 0.9661], ["O", 0.9167, 0.7237, 0.8419], ["O", 0.4417, 0.8795, 0.8881], ["O", 0.4853, 0.0429, 0.6928], ["Si", 0.8373, 0.8733, 0.7275], ["O", 0.2651, 0.1238, 0.7499], ["Sc", 0.9981, 0.8926, 0.8749], ["Sc", 0.8122, 0.9854, 0.6605], ["O", 0.4808, 0.0069, 0.8051], ["O", 0.7837, 0.2619, 0.7354], ["O", 0.1268, 0.5122, 0.8002], ["O", 0.1259, 0.0957, 0.8547], ["O", 0.9683, 0.4879, 0.6367], ["Sc", 0.9419, 0.7526, 0.7903], ["Sc", 0.3341, 0.0291, 0.7819], ["Sc", 0.9317, 0.2255, 0.718], ["O", 0.835, 0.3117, 0.9032], ["O", 0.6607, 0.8353, 0.6373], ["O", 0.6833, 0.9419, 0.8203], ["O", 0.9203, 0.0377, 0.7416], ["O", 0.8877, 0.4477, 0.8498], ["O", 0.8063, 0.5255, 0.8023], ["Sc", 0.8528, 0.9788, 0.9288], ["O", 0.1738, 0.8737, 0.8837], ["O", 0.8903, 0.8848, 0.6938], ["Si", 0.102, 0.6692, 0.9437], ["O", 0.6617, 0.1204, 0.8524], ["Si", 0.1264, 0.6032, 0.7704], ["Si", 0.818, 0.5471, 0.8381], ["Si", 0.6129, 0.7621, 0.8191], ["O", 0.6837, 0.3612, 0.6328], ["O", 0.1051, 0.1281, 0.9176], ["O", 0.4833, 0.4791, 0.9641], ["O", 0.3008, 0.6713, 0.6401]]}, "definitions": "The barrier for holes is the channel's valence edge less the insulator's, and that for electrons is the insulator's conduction edge less the channel's. By our own rule, the glass's valence edge passes over one filled level for every 20 anions, which in oxides usually puts it 0.2 to 0.7 eV under the highest, and with nitrogen can put it further. Its conduction edge passes over up to as many empty levels that are spread over fewer than ten atoms.", "notes_on_the_results": {"known_limit": "Against 12 measured cases on GaN and SiC, ten of this method's conduction edges were within about 0.8 eV, as often high as low. MgO's was about 3 eV too low, and that of an oxide of Al and Ti 1.5 eV too high. So a change in the barrier for electrons between insulators was no better than predicting none. "}, "run_times": ["r²SCAN and HSE06 on the channel's crystal (8 atoms): 8 s on 16 vCPUs (Intel Xeon).", "melt, quench and vibrations of the glass with PET-MAD, 6 runs (106 atoms): 912 to 1,011 s each on 4 vCPUs (Intel Xeon).", "r²SCAN relaxation of the glass in the DFT code, 6 runs (106 atoms): 208 to 504 s each on 16 vCPUs (AMD EPYC, Intel Xeon).", "levels of the glass in the DFT code, once with HSE06 and twice with dielectric-dependent PBE0, 6 runs (106 atoms): 251 to 939 s each on 16 vCPUs (AMD EPYC, Intel Xeon).", "melt and quench of the insulator on the channel with PET-MAD, 10 runs (286 atoms): 1,022 to 4,413 s each on 16 vCPUs (AMD EPYC, Intel Xeon).", "r²SCAN relaxation of the stack in the DFT code, 10 runs (382 atoms): 162 to 397 s each on 16 vCPUs (AMD EPYC, Intel Xeon)."]}